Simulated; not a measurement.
{"formula": "Ca2ZnO2Br2", "space_group": "I4/mmm", "property": "band gap", "method": {"name": "HSE06, without phonons or spin–orbit coupling, but for the values that name the coupling", "program": "dft", "known_error": "In our tests on 31 oxides and halides of Zn, Cd, Ga, In, Ge, Sn or Sb, HSE06's gap was nearly always narrower than the measured one, by 0.55 eV on average."}, "notes": ["Coordinates of k are in the reciprocal axes of the conventional cell."], "structure": {"cell": {"a": 3.948, "c": 16.514}, "sites": [["Ca", "4e", 0, 0, 0.409], ["Zn", "2a", 0, 0, 0], ["O", "4c", 0, 0.5, 0], ["Br", "4e", 0, 0, 0.173]], "relaxed_in": "r²SCAN+rVV10", "starting_structure": "a calculated one from the Alexandria database"}, "values": {"band_gap_eV": 3.43, "gap_type": "indirect", "valence_top_at": "zone-boundary point k = (0.5, 0.5, 0.5)", "conduction_bottom_at": "Γ", "least_direct_gap_eV": 4.46, "least_direct_gap_at": "zone-boundary point k = (0.5, 0.5, 0.5)", "band_gap_with_spin_orbit_eV": 3.43}, "ground_state": {"method": "r²SCAN+rVV10", "program": "dft", "energy_above_hull_meV_per_atom": 40, "band_gap_eV": 2.39, "magnetic_order": "none"}, "notes_on_the_results": {"notes": ["Spin–orbit coupling doesn't change the gap in r²SCAN on this structure, and so is taken not to change HSE06's."]}, "run_times": {"this_property": ["HSE06 single point with band energies (7 atoms, 64 k-points, bands at 1 k-point): 10 s on 16 vCPUs (Intel Xeon).", "r²SCAN single point, 2 runs (7 atoms): 6 s (64 k-points) and 7 s (400 k-points) on 4 vCPUs (Intel Xeon).", "r²SCAN single point with band energies, 2 runs (7 atoms, 64 k-points): 5 s (bands at 8 k-points) and 8 s (bands at 60 k-points) on 4 vCPUs (Intel Xeon).", "r²SCAN+SOC single point with band energies (7 atoms, 64 k-points, with a search for the band edges over many further k-points): 11 s on 16 vCPUs (Intel Xeon).", "Together these used 7.3 vCPU-minutes.", "Of these, the runs added for a study of the band edges with spin–orbit coupling (methods run: r²SCAN, r²SCAN+SOC) used 4.7 vCPU-minutes.", "A calculation may also rest on runs that weren't added for it."]}}